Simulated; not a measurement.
{"formula": "AgCoO2", "space_group": "P6_3/mmc", "property": "quasiparticle band gap", "method": {"name": "G₀W₀ from r²SCAN with the DFT code's correction for the incomplete basis, without phonons or spin–orbit coupling, but for the values that name the coupling", "program": "The DFT code, with the basis correction from", "known_error": "In our tests on 9 compounds of Fe, Co or Ni, G₀W₀ from r²SCAN with the basis correction and the self-energy's diagonal alone missed 9 measured band gaps by 0.3 eV on average (by 35% in the median) and by 0.4 at worst, and was too wide in 8 and too narrow in 1. Spin–orbit coupling was included in 7 of those tests."}, "notes": ["If the gap lies between d levels of Co, it is among the least sure in GW, and can change by over 0.5 eV with the functional that GW starts from.", "For the gap with spin–orbit coupling, each band edge is moved as the coupling moves it in r²SCAN.", "Coordinates of k are in the reciprocal axes of the conventional cell."], "structure": {"cell": {"a": 2.867, "c": 12.254}, "sites": [["Ag", "2c", "1/3", "2/3", 0.25], ["Co", "2a", 0, 0, 0], ["O", "4f", "1/3", "2/3", 0.0784]], "relaxed_in": "r²SCAN+U (U = 2.3 eV on Co)", "starting_structure": "a calculated one from the Materials Project"}, "values": {"band_gap_eV": 1.7, "gap_type": "indirect", "valence_top_at": "K", "conduction_bottom_at": "near k = (0.31, 0, 0)", "least_direct_gap_eV": 1.84, "least_direct_gap_at": "near k = (0.29, 0, 0)", "numerical_error_eV": 0.26, "quasiparticle_weight_at_valence_top": 0.67, "quasiparticle_weight_at_conduction_bottom": 0.71, "gap_between_the_same_states_in_r²SCAN_eV": 1.12, "gap_between_the_same_states_with_bare_exchange_eV": 13.6, "band_gap_with_spin_orbit_eV": 1.68, "valence_top_with_spin_orbit_at": "H", "least_direct_gap_with_spin_orbit_eV": 1.83}, "ground_state": {"method": "r²SCAN+U", "program": "dft", "energy_above_hull_meV_per_atom": 0, "band_gap_eV": 1.74, "magnetic_order": "none"}, "notes_on_the_results": {"notes": ["G₀W₀ starts from r²SCAN without the U, whose gap on this structure is 1.10 eV.", "In r²SCAN+U the valence-band top is at a point near k = (0.38, 0.19, 0), where G₀W₀'s band is too near its own top to tell which is higher.", "On 128 k-points, with the screening and the empty bands cut off at 100 eV, G₀W₀'s gap is an unconverged 1.63 eV between the final edge states. Extrapolating the mesh, from 72 and 128 points, changes that by −0.01 eV. The DFT code's own correction for the incomplete basis, taken from two further runs on that finer mesh, one without it and one with it and with the program's own choice of bands and screening cutoff, changes it by +0.08 eV. An edge lies between the mesh's points, where the correction is interpolated. The numerical error is about ±0.26 eV, mostly from the basis. The basis's share of that error isn't measured for this crystal, but is taken as 40% of the correction, and at least 0.25 eV.", "The compact d levels of Ag and Co converge very slowly with the basis in GW, so where they form a band edge, the gap rests on the DFT code's correction for that basis, and may be off by a few tenths of an eV. Its accuracy isn't established for Co, where the error may be larger.", "Spin–orbit coupling changes r²SCAN's gap by under 0.02 eV.", "As is usual, this G₀W₀ takes only the self-energy's diagonal, and linearises the quasiparticle equation. The weights Z are from the runs without the basis correction.", "The DFT code gives the quasiparticle levels and their correction for the basis, and our own scripts extrapolate them in k-points and interpolate them onto a denser mesh of k-points."]}, "run_times": {"this_property": ["G₀W₀@r²SCAN quasiparticle energies with their ground state, 2 runs (8 atoms, 246 bands, 100 eV screening cutoff): 19 s (72 k-points) and 35 s (128 k-points) on 4 vCPUs (AMD EPYC).", "r²SCAN+U single point with band energies, 2 runs (8 atoms, 507 k-points): 9 s (bands at 26 k-points) and 9 s (bands at 5 k-points) on 4 vCPUs (AMD EPYC).", "G₀W₀@r²SCAN quasiparticle energies without the basis correction, with their ground state (8 atoms, 128 k-points, 246 bands, 100 eV screening cutoff): 27 s on 4 vCPUs (Intel Xeon).", "G₀W₀@r²SCAN quasiparticle energies with the basis correction, with their ground state (8 atoms, 128 k-points, 189 bands, 100 eV screening cutoff): 34 s on 4 vCPUs (Intel Xeon).", "r²SCAN single point, 2 runs (8 atoms): 5 s (128 k-points) and 7 s (507 k-points) on 4 vCPUs (AMD EPYC).", "r²SCAN single point with band energies, 3 runs (8 atoms, 128 k-points): from 7 s (bands at 80 k-points) to 8 s (bands at 28 k-points) on 4 vCPUs (AMD EPYC), summing to 22 s.", "r²SCAN+SOC single point with band energies (8 atoms, 128 k-points, with a search for the band edges over many further k-points): 7 s on 16 vCPUs (AMD EPYC).", "Together these used 13 vCPU-minutes."]}}